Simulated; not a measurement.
{"title": "On ZnF₂(110), one Zn atom takes 1 CH₃CN", "sort": "ligand addition", "process": "A model of a step in thermal atomic layer etching. Materials and reagents are varied systematically, so this pair needn't be a known or workable etch.", "surface": "ZnF₂(110). The reacting atom is one of the top Zn atoms, chosen for its low coordination. It starts with 5 F as neighbours, of which no F is terminal.", "notation": "Each energy is that of its equation's right side less the left, so it's negative where energy is released. What isn't in square brackets is a gas.", "series": [{"series": "On fluorides and fluorinated surfaces, a metal atom takes 1 CH₃CN", "what_changes": "the surface", "here": "ZnF₂(110)"}, {"series": "On ZnF₂(110), one Zn atom takes 1 of a neutral base", "what_changes": "the ligand", "here": "CH₃CN"}, {"series": "On ZnF₂(110), one Zn atom takes one CH₃CN after another", "what_changes": "their number", "here": 1}], "method": {"slab": "The slab was cut from the crystal, at r²SCAN+rVV10's lattice, as a stoichiometric and nonpolar one whose ending the learned potential PET-MAD chose. Both its sides were relaxed in r²SCAN+rVV10 before its lowest atoms were held. For this record DFT relaxed all but the 40 held atoms of the slab's 144 (Zn₄₈F₉₆), in a periodic cell of 13.24 by 14.13 Å at 62° (1.65 nm²) that is 30 Å high.", "dft": "Plane-wave PAW DFT in our DFT code, with a cutoff of 570 eV (around which the plane waves fade out), the Γ point alone, Gaussian smearing of 0.02 eV and a dipole correction. Each gas is one molecule in a box, at the same cutoff. Structures were converged on r²SCAN+rVV10's own forces, to 0.03 eV/Å unless a doubt says otherwise, by our optimiser, in which a learned potential only chooses the next point. Each energy is then a single point with a search for lower electronic states, magnetic ones included. The values in HSE06-D3(BJ), rev-vdW-DF2, RPBE and ωB97M-V are such single points on r²SCAN+rVV10's structures, and not those methods' own minima or saddles. RPBE has no dispersion term, so can put a state that dispersion binds, as it does a large adsorbed molecule, far too high.", "search": "Each changed surface was searched with the potential PET-MAD-S 1.6, learned from r²SCAN without spin, with D3(BJ) added, in 144 to 624 relaxations from random starts, short hot dynamics, ligands placed anew and hops of anions. Only forms in which every ligand is whole and bonded to the reacting atom, and no other metal atom has moved by over 1.6 Å, were counted. Those counts include a deeper search, from new starts and with more moves of anions, for the surface without its Zn atom and 2 F. The vacancy was also searched without the limit on moves. Molecules' shapes and spins were searched with the learned potential OrbMol-v2. DFT relaxed the lowest one or few of each, and its own lowest is given. A lower form may exist.", "crystal": "The bulk crystal is ZnF₂ in the space group P4_2/mnm, relaxed in r²SCAN+rVV10, with a 5×5×7 mesh of k-points."}, "known_errors": ["This sort of step hasn't been checked against measurements on surfaces.", "A search with twice the effort and another seed led DFT to a form of one of the changed surfaces over 0.1 eV lower in 11 of 46 repeated cases (by up to 1.33 eV). Those repeats were made without any deeper search. On halides, slabs with 1.5 to 2.1 times the atoms changed 12 cases' energies by 0.076 eV on average (2.1% of their mean size), and by at most 0.22. VASP, on the same structures and where it found the same total moments, changed 26 cases' energies by 0.035 eV on average (1.3% of their mean size), and by at most 0.18. A finer k-mesh changed 24 cases' energies by 0.007 eV on average (0.2% of their mean size), and by at most 0.08.", "With two or more ligands on the atom, one search alone can miss a far lower form. ", "Molecules and crystals passed our check of the changes between like cases, against measured or tabulated enthalpies, which include the vibrations that these energies lack. r²SCAN+rVV10's mean errors, with their shares of the enthalpies' mean size, were 0.17 eV (5%) for 19 sublimations of halides, 0.10 eV (9%) for 13 gaseous dimers and adducts, 0.31 eV (33%) for 9 gas reactions that each exchange two to four F for Cl (half of it from InF₃ alone) and 0.33 eV (35%) for 4 reactions that form gaseous acetylacetonates. In the first two groups its values mostly lie above the enthalpies. On r²SCAN+rVV10's structures the four shares were 4, 8, 50 and 52% in HSE06-D3(BJ); 11, 10, 39 and 46% in rev-vdW-DF2; 43, 42, 41 and 53% in RPBE; 4, 5, 35 and 24% in ωB97M-V.", "Energies are electronic ones, extrapolated to no smearing, with no zero-point, thermal or entropy terms and no spin–orbit coupling. They hold for this slab and coverage, and the slab's size wasn't varied for this case.", "These are differences between minima. No barrier was calculated, nor any decomposition of the ligands, and each gas is the one written molecule, though some would condense or form larger ones."], "values": [{"quantity": "energy to take up the last ligand", "definition": "[the starting surface] + CH₃CN → [the surface with 1 CH₃CN on its Zn atom]", "eV": {"r²SCAN+rVV10": -1.35, "HSE06-D3(BJ)": -1.2, "rev-vdW-DF2": -1.15, "RPBE": -0.52, "ωB97M-V": -1.25}, "agreement": "The 4 methods with dispersion agree on the sign, and span 0.20 eV, or 15% of r²SCAN+rVV10's value. RPBE, without dispersion, has the same sign as r²SCAN+rVV10."}, {"quantity": "energy for the atom to leave with its ligands", "definition": "[the surface with 1 CH₃CN on its Zn atom] → [the surface without its Zn atom and 2 F] + ZnF₂(CH₃CN)", "eV": {"r²SCAN+rVV10": 4.68, "HSE06-D3(BJ)": 4.14, "rev-vdW-DF2": 3.7, "RPBE": 1.95, "ωB97M-V": 4.46}, "agreement": "The 4 methods with dispersion agree on the sign, and span 0.98 eV, or 21% of r²SCAN+rVV10's value. RPBE, without dispersion, has the same sign as r²SCAN+rVV10."}, {"quantity": "energy for the atom to leave as its plain halide", "definition": "[the starting surface] → [the surface without its Zn atom and 2 F] + ZnF₂", "eV": {"r²SCAN+rVV10": 4.03, "HSE06-D3(BJ)": 3.59, "rev-vdW-DF2": 3.09, "RPBE": 1.83, "ωB97M-V": 3.85}, "agreement": "The 4 methods with dispersion agree on the sign, and span 0.94 eV, or 23% of r²SCAN+rVV10's value. RPBE, without dispersion, has the same sign as r²SCAN+rVV10."}, {"quantity": "energy of the whole removal from this site", "definition": "[the starting surface] + CH₃CN → [the surface without its Zn atom and 2 F] + ZnF₂(CH₃CN)", "eV": {"r²SCAN+rVV10": 3.34, "HSE06-D3(BJ)": 2.94, "rev-vdW-DF2": 2.54, "RPBE": 1.43, "ωB97M-V": 3.21}, "agreement": "The 4 methods with dispersion agree on the sign, and span 0.80 eV, or 24% of r²SCAN+rVV10's value. RPBE, without dispersion, has the same sign as r²SCAN+rVV10."}, {"quantity": "energy of the vacancy's healing", "definition": "[the surface without its Zn atom and 2 F] → [the surface without its Zn atom and 2 F, with its other metal atoms free to change sites]", "eV": {"HSE06-D3(BJ)": -0.65, "rev-vdW-DF2": -0.64, "RPBE": -0.57, "ωB97M-V": -0.68}}, {"quantity": "energy of the whole removal from the bulk crystal", "definition": "[one Zn atom's share of the bulk crystal] + CH₃CN → ZnF₂(CH₃CN)", "eV": {"r²SCAN+rVV10": 2.16, "HSE06-D3(BJ)": 1.93, "rev-vdW-DF2": 1.62, "RPBE": 0.88, "ωB97M-V": 2.08}, "agreement": "The 4 methods with dispersion agree on the sign, and span 0.54 eV, or 25% of r²SCAN+rVV10's value. RPBE, without dispersion, has the same sign as r²SCAN+rVV10."}], "notes": ["The energies of leaving and removal are to the vacancy at the atom's own site. Adding the energy of healing gives them once its neighbours have moved."], "states": {"about": "All of these are r²SCAN+rVV10's, unless a key names another method. An atom's number is its place in the cell, and a bonded neighbour is any atom within about 1.3 times the sum of the covalent radii. A slab's gap and edges are those of the whole thin slab at its k-points, surface states and underside included, so they aren't the material's own. Where a molecule has no bound empty level, its LUMO is a state of its box. The dipole is the whole cell's, and is positive where its positive end is on top. Numbers differ from state to state. Positions are those of the reacting atom, its ligands and their bonded neighbours, or of the atoms around a vacancy, with the vacuum along +z.", "each": [{"state": "the starting surface", "formula": "Zn₄₈F₉₆", "bonded_neighbours_Å": {"Zn43": "F87 1.96, F100 2.00, F120 2.00, F97 2.00, F123 2.00"}, "bonds_that_tie_it_to_the_surface_Å": {"Zn43": [1.96, 2.0, 2.0, 2.0, 2.0]}, "bader_charges_e": {"Zn43": 1.52}, "gap_eV": {"r²SCAN+rVV10": 3.79, "HSE06-D3(BJ)": 5.55}, "band_edges_from_the_vacuum_eV": {"r²SCAN+rVV10": {"highest_filled": -8.34, "lowest_empty": -4.55}, "HSE06-D3(BJ)": {"highest_filled": -9.63, "lowest_empty": -4.08}}, "dipole_e_Å": -0.05, "positions_Å": "Zn43 9.98 6.24 13.81; F87 9.83 6.24 11.85; F97 11.22 4.68 13.87; F100 11.22 7.80 13.88; F120 8.77 4.68 14.12; F123 8.77 7.80 14.12"}, {"state": "the surface with 1 CH₃CN on its Zn atom", "formula": "Zn₄₈C₂H₃NF₉₆", "other_starts_relaxed_by_dft_lie_higher_by_eV": [0.03, 0.15], "bonded_neighbours_Å": {"Zn43": "N145 2.02, F120 2.04, F87 2.04, F123 2.05, F97 2.07, F100 2.10"}, "bonds_that_tie_it_to_the_surface_Å": {"Zn43": [2.04, 2.04, 2.05, 2.07, 2.1]}, "ligands'_bonds_to_metal_atoms_Å": ["CH₃CN: N145–Zn43 2.02"], "rise_from_its_starting_place_Å": 0.17, "bader_charges_e": {"Zn43": 1.52, "N145": -1.37, "sum over the ligands": 0.1}, "gap_eV": {"r²SCAN+rVV10": 3.82, "HSE06-D3(BJ)": 5.58}, "band_edges_from_the_vacuum_eV": {"r²SCAN+rVV10": {"highest_filled": -7.46, "lowest_empty": -3.65}, "HSE06-D3(BJ)": {"highest_filled": -8.76, "lowest_empty": -3.17}}, "dipole_e_Å": 0.79, "positions_Å": "Zn43 9.97 6.24 13.98; F87 9.84 6.24 11.95; F97 11.25 4.63 13.79; F100 11.26 7.87 13.72; F120 8.75 4.61 14.04; F123 8.74 7.88 14.01; N145 10.34 6.41 15.96; C146 11.14 6.80 16.70; C147 12.13 7.32 17.60; H148 12.87 6.54 17.80; H149 11.66 7.64 18.53; H150 12.62 8.16 17.11"}, {"state": "CH₃CN", "formula": "C₂H₃N", "bader_charges_e": {"N1": -1.26}}, {"state": "the surface without its Zn atom and 2 F", "formula": "Zn₄₇F₉₄", "other_starts_relaxed_by_dft_lie_higher_by_eV": [0.1, 0.11], "bonded_neighbours_Å": {"F86": "Zn15 1.92, Zn17 1.93", "F96": "Zn42 1.90, Zn22 1.92", "F99": "Zn24 1.90, Zn43 1.91", "F119": "Zn42 1.91, Zn36 1.92", "Zn43": "F128 1.88, F99 1.91, F90 1.99, F124 2.08, F102 2.10", "Zn36": "F131 1.91, F119 1.92, F121 1.96, F118 2.06, F120 2.14", "Zn38": "F128 1.93, F132 1.93, F131 1.95, F123 2.15, F122 2.17, F121 2.22", "Zn22": "F127 1.92, F96 1.92, F97 1.97, F94 2.00, F95 2.18"}, "gap_eV": {"r²SCAN+rVV10": 3.79, "HSE06-D3(BJ)": 5.56}, "dipole_e_Å": 0.13, "positions_Å": "Zn22 13.20 4.50 13.74; Zn36 6.74 4.86 13.82; Zn38 6.72 7.88 14.09; Zn43 10.00 9.27 13.84; F86 9.79 6.23 11.87; F96 11.29 4.52 13.95; F99 11.41 7.98 13.91; F119 8.34 4.06 14.52"}, {"state": "ZnF₂(CH₃CN)", "formula": "ZnC₂H₃NF₂", "bonded_neighbours_Å": {"Zn1": "F2 1.76, F3 1.76, N4 2.11"}, "bader_charges_e": {"Zn1": 1.38, "F2": -0.73, "F3": -0.73, "N4": -1.33}, "homo_lumo_gap_eV": {"r²SCAN+rVV10": 5.68, "HSE06-D3(BJ)": 7.28}, "positions_Å": "Zn1 9.03 11.28 7.99; F2 8.65 11.75 9.64; F3 9.68 11.53 6.38; N4 8.30 9.30 7.89; C5 7.90 8.22 7.82; C6 7.40 6.87 7.74; H7 7.93 6.24 8.45; H8 6.34 6.86 7.97; H9 7.56 6.48 6.73"}, {"state": "ZnF₂", "formula": "ZnF₂", "bonded_neighbours_Å": {"Zn1": "F3 1.71, F2 1.71"}, "bader_charges_e": {"Zn1": 1.36, "F3": -0.68}}, {"state": "the surface without its Zn atom and 2 F, with its other metal atoms free to change sites", "formula": "Zn₄₇F₉₄", "other_starts_relaxed_by_dft_lie_higher_by_eV": [0.11], "bonded_neighbours_Å": {"Zn38": "F122 1.93, F86 1.97, F96 2.01, F120 2.03, F131 2.03", "F86": "Zn38 1.97, Zn15 2.03, Zn17 2.03", "F96": "Zn42 1.98, Zn38 2.01, Zn22 2.12", "F120": "Zn24 2.03, Zn43 2.03, Zn38 2.03", "Zn43": "F122 1.93, F90 1.97, F101 2.01, F120 2.03, F123 2.03", "Zn42": "F82 1.96, F96 1.98, F115 2.00, F93 2.01, F131 2.02", "Zn24": "F128 1.94, F127 1.94, F120 2.03, F98 2.03, F99 2.14, F97 2.14", "Zn36": "F119 1.88, F130 1.91, F117 2.01, F118 2.07, F131 2.07"}, "gap_eV": {"r²SCAN+rVV10": 3.79, "HSE06-D3(BJ)": 5.55}, "dipole_e_Å": 0.3}]}, "run_times": ["r²SCAN+rVV10 relaxation in our DFT code, with the learned potential PET-MAD choosing the steps, 9 runs (141 to 150 atoms): 34 to 255 s each on 16 vCPUs (AMD EPYC, Intel Xeon).", "r²SCAN+rVV10 single point in our DFT code, with a search for lower electronic states, 9 runs (141 to 150 atoms): 64 to 175 s each on 16 vCPUs (AMD EPYC, Intel Xeon).", "search for low forms with the learned potential PET-MAD and D3(BJ), 4 runs (141 to 150 atoms): 1,838 to 4,785 s each on 16 vCPUs (AMD EPYC, Intel Xeon).", "search for low forms with the learned potential PET-MAD and D3(BJ), 2 runs (141 to 144 atoms): 1,988 to 2,667 s each on 32 vCPUs (AMD EPYC, Intel Xeon).", "rev-vdW-DF2 single point in our DFT code, with a search for lower electronic states, 4 runs (141 to 150 atoms): 45 to 114 s each on 16 vCPUs (AMD EPYC, Intel Xeon 6975P-C).", "RPBE single point in our DFT code, with a search for lower electronic states, 4 runs (141 to 150 atoms): 33 to 79 s each on 16 vCPUs (AMD EPYC).", "HSE06-D3(BJ) single point in our DFT code, with a search for lower electronic states, 2 runs (141 to 144 atoms): 16 to 18 s each on one H200.", "ωB97M-V single point in our DFT code, with a search for lower electronic states, 2 runs (141 to 144 atoms): 42 to 44 s each on one H200.", "HSE06-D3(BJ) single point in our DFT code, with a search for lower electronic states (150 atoms): 682 s on 16 vCPUs (Intel Xeon 6975P-C).", "ωB97M-V single point in our DFT code, with a search for lower electronic states (150 atoms): 1,607 s on 16 vCPUs (AMD EPYC).", "search for a molecule's low forms with the learned potential OrbMol-v2, 3 runs (3 to 9 atoms): 10 to 14 s each on 8 vCPUs (AMD EPYC).", "r²SCAN+rVV10 relaxation of a molecule in our DFT code, with the learned potential OrbMol-v2 choosing the steps, 3 runs (3 to 9 atoms): 16 to 27 s each on 16 vCPUs (AMD EPYC).", "r²SCAN+rVV10 single point of a molecule in our DFT code, with a search for lower electronic states, 3 runs (3 to 9 atoms): 30 to 134 s each on 8 vCPUs (AMD EPYC, Intel Xeon).", "rev-vdW-DF2 single point of a molecule in our DFT code, with a search for lower electronic states, 3 runs (3 to 9 atoms): 16 to 59 s each on 8 vCPUs (AMD EPYC, Intel Xeon).", "RPBE single point of a molecule in our DFT code, with a search for lower electronic states, 3 runs (3 to 9 atoms): 10 to 43 s each on 8 vCPUs (AMD EPYC, Intel Xeon).", "HSE06-D3(BJ) single point of a molecule in our DFT code, with a search for lower electronic states, 2 runs (3 to 6 atoms): 22 to 26 s each on 8 vCPUs (AMD EPYC).", "a run of our DFT code that needed more memory (6 atoms): 226 s on 8 vCPUs (Intel Xeon).", "ωB97M-V single point of a molecule in our DFT code, with a search for lower electronic states, 2 runs (6 to 9 atoms): 77 to 206 s each on 16 vCPUs (AMD EPYC, Intel Xeon Platinum 8375C).", "ωB97M-V single point in our DFT code, with a search for lower electronic states (141 atoms): 42 s on one H100.", "HSE06-D3(BJ) single point of a molecule in our DFT code, with a search for lower electronic states (9 atoms): 88 s on 16 vCPUs (Intel Xeon).", "ωB97M-V single point of a molecule in our DFT code, with a search for lower electronic states (3 atoms): 60 s on 8 vCPUs (AMD EPYC).", "HSE06-D3(BJ) single point in our DFT code, with a search for lower electronic states (141 atoms): 18 s on one H100.", "r²SCAN+rVV10 single point of the bulk crystal in our DFT code, with a search for lower electronic states (6 atoms): 3 s on 16 vCPUs (AMD EPYC).", "rev-vdW-DF2 single point of the bulk crystal in our DFT code, with a search for lower electronic states (6 atoms): 4 s on 16 vCPUs (AMD EPYC).", "RPBE single point of the bulk crystal in our DFT code, with a search for lower electronic states (6 atoms): 3 s on 16 vCPUs (AMD EPYC).", "HSE06-D3(BJ) single point of the bulk crystal in our DFT code, with a search for lower electronic states (6 atoms): 47 s on 16 vCPUs (AMD EPYC).", "ωB97M-V single point of the bulk crystal in our DFT code, with a search for lower electronic states (6 atoms): 15 s on one H200."]}